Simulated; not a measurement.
{"formula": "CrAl14", "space_group": "P4_2/mnm", "property": "relaxed structure and formation energy", "method": {"name": "r²SCAN", "program": "dft", "known_error": "On magnetic metals in our tests, it missed measured formation enthalpies by 0.08 eV per atom and volumes by 2% on average. Its competing phases and elements may have used any of our builds. Put on one zero, their energies agreed within 0.13 meV per atom in nine of ten, but about one magnetic run in fifty ended in another state."}, "notes": ["A learned potential took the relaxation's first steps, and DFT finished it. No distortion of lower symmetry was looked for, except any that an order of spins or orbitals brings, so the crystal may be unstable against one.", "The hull is built from a list of measured and predicted phases of these elements, in the same method. Most of those were relaxed by a learned potential and then loosely by DFT, which in a few left the potential's cell as it was.", "In our tests the cohesive energies of 22 transition metals missed by 0.4 eV per atom on average, and a compound carries its elements' errors in proportion.", "The states at the Fermi level are averaged over about 0.1 eV.", "A label such as Al1 counts that element's sites, in the structure's order.", "The formation energy is relative to antiferromagnetic bcc Cr and fcc Al.", "Our list of phases has no other structure of this formula, so none was compared.", "r²SCAN puts the magnetic metals Cr, Fe and Co too low in energy beside many of their compounds, so one that has been made can seem unstable, most of all where that element is among its competing phases. In our tests, the formation energies of CoSb, Co₂P, Zr₂Co, HfCo₂, FeGe, FeSi and Cr₃Si lay about 0.1 to 0.2 eV per atom above measured ones, but those of Pt's alloys with Cr or Fe (CrPt₃, FePt, FePt₃ and Fe₃Pt) lay about as far below.", "r²SCAN can give a metal moments that are too large, or that the real one lacks, and can choose the wrong order."], "caution": "Some of these results are doubtful; see the notes after them.", "structure": {"cell": {"a": 9.642, "c": 5.129}, "sites": [["Cr", "2a", 0, 0, 0], ["Al", "4f", 0.4035, 0.4035, 0], ["Al", "8i", 0.0699, 0.7376, 0], ["Al", "8i", 0.1309, 0.457, 0], ["Al", "8j", 0.1741, 0.1741, 0.2506]], "relaxed_in": "r²SCAN", "before_relaxation": {"source": "a calculated one from the Open Quantum Materials Database", "space_group": "P4_2/mnm", "cell": {"a": 9.691, "c": 5.176}, "sites": [["Cr", "2a", 0, 0, 0], ["Al", "4f", 0.4045, 0.4045, 0], ["Al", "8i", 0.0712, 0.7377, 0], ["Al", "8i", 0.1309, 0.4545, 0], ["Al", "8j", 0.1705, 0.1705, 0.2507]]}}, "values": {"formation_energy_eV_per_atom": 0.036, "energy_above_hull_meV_per_atom": 89, "cohesive_energy_eV_per_atom": 3.55, "band_gap_eV": 0.0, "states_at_fermi_level_per_eV_per_atom": 0.41, "unenhanced_sommerfeld_coefficient_mJ_per_K2_per_mol_of_atoms": 0.96, "density_g_per_cm3": 2.99, "volume_Å3_per_atom": 15.89, "magnetic_order": "antiferromagnetic", "kind_of_order_is_decided_in_this_method": true, "net_moment_μB_per_formula_unit": 0.0, "dimensions_of_bonding": 3, "is_polar": false, "nearest_neighbours_Å": {"Al–Al": 2.56, "Cr–Al": 2.62}, "neighbours": {"Cr": "12 Al (4 at 2.62, 4 at 2.70 and 4 at 2.88 Å) [icosahedron]", "Al1": "11 Al (3 at 2.63 to 2.68 and 8 at 3.00 to 3.03 Å) and 2 Cr at 2.88 Å", "Al2": "1 Cr at 2.62 Å and 11 Al at 2.62 to 3.03 Å [icosahedron]", "Al3": "14 Al at 2.66 to 3.18 Å", "Al4": "12 Al at 2.56 to 3.09 Å and 1 Cr at 2.70 Å"}, "lowest_mixture_of_other_formulas": [{"formula": "Al", "share_of_atoms": 0.733}, {"formula": "CrAl3", "space_group": "I4/mmm", "share_of_atoms": 0.267, "formation_energy_eV_per_atom": -0.201, "structure_is_from": "the Materials Project"}], "energy_above_that_mixture_meV_per_atom": 89}, "notes_on_the_results": {"notes": ["In its magnetic order, a distortion shifts atoms by up to 0.07 Å, which is averaged out in the structure that is given."]}, "run_times": {"relaxation_and_ground_state": ["The learned potential PET-OMat, first guess at the structure, which DFT may not use (30 atoms): 13 s on 4 vCPUs (AMD EPYC).", "r²SCAN single point, 2 runs (30 atoms): 7 s (90 k-points, light settings) and 13 s (24 k-points, spin-polarised) on 4 vCPUs (AMD EPYC).", "r²SCAN single point, 10 runs (spin-polarised): from 9 s (30 atoms, 90 k-points, light settings) to 33 s (60 atoms, 96 k-points) on 16 vCPUs, summing to 3.0 min.", "r²SCAN relaxation, 5 runs (spin-polarised): from 19 s (30 atoms, 80 k-points, 5 steps) to 62 s (60 atoms, 54 k-points, 5 steps) on 16 vCPUs (AMD EPYC), summing to 3.8 min.", "r²SCAN single point with band energies (60 atoms, 96 k-points, bands at 54 k-points, spin-polarised): 99 s on 16 vCPUs (AMD EPYC).", "Together these used 2.3 vCPU-hours."]}}